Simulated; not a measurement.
{"formula": "CsAuCl3", "space_group": "I4/mmm", "property": "relaxed structure and ground state", "method": {"name": "vdW-DF2", "program": "VASP 6.6.1", "in_general": "The crystal is relaxed with density functional theory in VASP, a plane-wave PAW code, using vdW-DF2, a nonlocal van der Waals functional, with spin. DFT starts from a learned potential's guess (PET-MAD or PET-OMat) where that lies near the starting structure, and from the starting structure too where the guess goes far. A few collinear magnetic orders are tried wherever a moment survives, and the relaxation keeps the starting symmetry unless such an order lowers it. All this is at 0 K, for perfectly ordered crystals, without zero-point energy, spin–orbit coupling or a Hubbard U. VASP gives the energies, forces and stresses, and our own optimiser moves the atoms and the cell, with the stress corrected for the finite cutoff."}, "values": {"volume_Å3_per_atom": 32.96, "density_g_per_cm3": 4.4, "formation_energy_eV_per_atom": -1.313, "band_gap_eV": 0.49, "least_direct_gap_eV": 0.52, "magnetic_order": "none"}, "structure": {"cell": {"a": 7.672, "c": 11.199}, "sites": [["Cs", "4d", 0, 0.5, 0.25], ["Au", "2a", 0, 0, 0], ["Au", "2b", 0, 0, 0.5], ["Cl", "4e", 0, 0, 0.2131], ["Cl", "8h", 0.2762, 0.2762, 0]], "relaxed_in": "vdW-DF2", "starting_structure": "a measured one from the Crystallography Open Database", "before_relaxation": {"space_group": "I4/mmm", "cell": {"a": 7.49, "c": 10.87}, "sites": [["Cs", "4d", 0, 0.5, 0.25], ["Au", "2a", 0, 0, 0], ["Au", "2b", 0, 0, 0.5], ["Cl", "4e", 0, 0, 0.212], ["Cl", "8h", 0.272, 0.272, 0]]}}, "measured": ["Measured at an unlisted temperature: a = 7.490 Å and c = 10.870 Å (Elliott and Pauling, Journal of the American Chemical Society, 1938; COD 1010201). Cells that old were often given in kX units, and so may be 0.2% too short. The relaxed volume is 8.1% larger. In the measured cell, the relaxed fractional coordinates put every atom within 0.05 Å of its measured place."], "notes_on_the_results": {"notes": ["Relaxed CsAuCl₃: space group I4/mmm, 10 atoms in the primitive cell, 32.96 Å³ per atom, 4.40 g/cm³", "Neighbours: Cs has 12 Cl (4 at 3.86 and 8 at 3.91 Å) [CsCl₁₂ cuboctahedron]. Au1 has 6 Cl (2 at 2.39 and 4 at 3.00 Å, the nearest two 180° apart). Au2 has 6 Cl (4 at 2.43 and 2 at 3.21 Å) [AuCl₄ square]. Cl1 has 2 Au at 2.39 and 3.21 Å (180° apart) and 4 Cs at 3.86 Å. Cl2 has 2 Au at 2.43 and 3.00 Å (180° apart) and 4 Cs at 3.91 Å.", "Formation energy: −1.313 eV per atom, from bcc Cs (space group Im-3m), fcc Au (space group Fm-3m) and Cl₂ molecules.", "Magnetism: no moments survive from a start with parallel spins.", "Band gap (vdW-DF2): 0.49 eV, indirect, from a point near k = (0.41, 0, 0) to the zone-boundary point k = (0.5, 0, 0.5). At their nearest, the two edges' k-points lie 0.29 Å⁻¹ apart. The least direct gap is 0.52 eV, at a point near k = (0.45, 0, 0.04). Here k is in the reciprocal axes of the conventional cell."]}, "run_times": {"this_calculation": ["VASP, vdW-DF2 single point, 2 runs (10 atoms): 63 s (16 k-points, spin-polarised, light settings) and 94 s (4×4×4 k-mesh) on 16 vCPUs.", "The learned potential PET-OMat, finite-difference Hessian to precondition DFT's relaxation, 2 runs (10 atoms): 9 to 12 s each on 4 vCPUs (Intel Xeon).", "VASP, vdW-DF2 relaxation, 2 runs (10 atoms): 2.9 min (75 k-points, 3 steps) and 3.6 min (3×3×3 k-mesh, 4 steps) on 16 vCPUs.", "VASP, vdW-DF2 single point with band energies (10 atoms, 75 k-points, bands at 121 k-points): 4.1 min on 16 vCPUs (AMD EPYC).", "Together these used 3.6 vCPU-hours."]}}